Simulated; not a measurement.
{"formula": "Sr2Zn2O2TeSe", "space_group": "P3m1", "property": "lattice thermal conductivity", "of": {"temperature_K": 300}, "method": {"name": "the phonons' Boltzmann equation with three-phonon, four-phonon and isotope scattering, and wave-like tunnelling between branches, on forces from r²SCAN", "program": "The DFT code, phono3py 4.13 and FourPhonon 1.3, with our own scripts for the force constants", "known_error": "In our test of r²SCAN near 300 K on 44 crystals that are bonded in three dimensions, it lay typically 13% above single crystals' measured values and 50% above polycrystals', and one in ten was off by a factor of 2."}, "notes": ["Te and Se are ordered here on sites with like surroundings, over which a real sample may mix them at random. The conductivity is the ordered model's. Scattering by disorder is left out, so the disordered alloy's may be several times lower, above all where it mixes unlike masses.", "The conductivity is a mean over directions, for the perfect lattice as it is at 0 K, whether or not that survives to this temperature.", "The force constants were fitted to the forces in 170 randomly displaced supercells, with Born charges found by perturbation theory with r²SCAN.", "The strongest bonds set the cubic forces' share, which says little of a loosely held atom.", "The carriers' medians are weighted by the heat that each mode carries, and that of the free path needn't be the product of the other two. These medians follow whichever modes still carry the heat, so more scattering can raise them.", "The carriers' speed along a direction is only its part that way, and the figures that name no direction are of the mean.", "Branches are counted from the lowest at each wavevector.", "The phonons' mesh has 1,445 wavevectors, and a listed mode's share of the heat is that of all its equivalent wavevectors together. The modes nearest Γ also stand for the longer waves that the mesh misses, so their shares, and those of the lowest frequencies, depend on the mesh.", "Tunnelling between branches is in the conductivity, and is left out of the shares of the heat and of the medians.", "The grains' walls are taken to scatter every phonon. The values by axis within one grain include tunnelling.", "An element's sites are numbered in the order in which the structure lists them.", "Wavevectors q are in the reciprocal axes of the conventional cell.", "The values leave out spin–orbit coupling.", "The remaining notes are on the crystal's structure and ground state.", "The gap of an oxide of Zn, Cd, In or tetravalent Sn in r²SCAN is often half the real one.", "With spin–orbit coupling a gap in r²SCAN is usually too narrow, so it needn't be nearer the real one than the gap without."], "structure": {"cell": {"a": 4.108, "c": 12.067}, "sites": [["Sr", "1a", 0, 0, 0], ["Sr", "1b", "1/3", "2/3", 0.4803], ["Zn", "1c", "2/3", "1/3", 0.2718], ["Zn", "1c", "2/3", "1/3", 0.7916], ["O", "1c", "2/3", "1/3", 0.4283], ["O", "1c", "2/3", "1/3", 0.9483], ["Te", "1a", 0, 0, 0.6977], ["Se", "1b", "1/3", "2/3", 0.198]], "relaxed_in": "r²SCAN", "starting_structure": "a calculated one from the Open Quantum Materials Database"}, "values": {"conductivity_W_per_m_K": 4.0, "conductivity_by_axis_W_per_m_K": {"a": 5.0, "b": 5.0, "c": 2.1}, "isotopically_pure_conductivity_W_per_m_K": 4.1, "conductivity_in_100_nm_grains_W_per_m_K": 2.9, "conductivity_by_axis_within_one_100_nm_grain_W_per_m_K": {"a": 3.7, "b": 3.7, "c": 1.4}, "frequency_below_which_heat_is_carried_in_100_nm_grains_cm-1": {"50%": 66, "90%": 141}, "percent_of_heat_by_the_lowest_three_branches_in_100_nm_grains": 45, "lattice_thermal_diffusivity_mm2_per_s": 2.3, "isochoric_heat_capacity_MJ_per_m3_K": 1.71, "heat_carriers": {"median_free_path_nm": 18, "median_speed_km_per_s": 2.0, "median_lifetime_ps": 9.5, "percent_of_heat_capacity_that_carries_half_the_heat": 2.9}, "heat_carriers_along_the_best_direction": {"median_speed_km_per_s": 1.4, "median_lifetime_ps": 9.0, "percent_of_heat_capacity_that_carries_half_the_heat": 2.4}, "heat_carriers_along_the_worst_direction": {"median_speed_km_per_s": 1.8, "median_lifetime_ps": 16, "percent_of_heat_capacity_that_carries_half_the_heat": 0.35}, "frequency_below_which_heat_is_carried_cm-1": {"50%": 55, "90%": 134}, "percent_of_heat_by_frequency_cm-1": {"0 to 20": 10, "20 to 40": 23, "40 to 60": 21, "60 to 80": 14, "80 to 100": 10, "100 to 120": 8, "120 to 140": 6, "140 to 160": 2, "160 to 180": 1, "over 180": 5}, "percent_of_heat_by_branch": {"1": 17, "2": 20, "3": 20, "4": 6, "5": 6, "6": 4, "7 to 24": 27}, "modes_that_carry_the_most_heat": [{"branch": 3, "at": "q = (1/17, 0, 0)", "equivalent_wavevectors": 6, "frequency_cm-1": 25, "speed_km_per_s": 4.4, "lifetime_ps": 63, "percent_of_heat": 5.4}, {"branch": 2, "at": "q = (1/17, 0, 0)", "equivalent_wavevectors": 6, "frequency_cm-1": 13, "speed_km_per_s": 2.3, "lifetime_ps": 160, "percent_of_heat": 3.8}, {"branch": 3, "at": "q = (1/17, 1/17, 0)", "equivalent_wavevectors": 6, "frequency_cm-1": 42, "speed_km_per_s": 4.1, "lifetime_ps": 29, "percent_of_heat": 1.6}, {"branch": 3, "at": "q = (1/17, 0, 1/5)", "equivalent_wavevectors": 6, "frequency_cm-1": 33, "speed_km_per_s": 4.2, "lifetime_ps": 23, "percent_of_heat": 1.6}, {"branch": 1, "at": "q = (1/17, 0, 1/5)", "equivalent_wavevectors": 6, "frequency_cm-1": 18, "speed_km_per_s": 2.3, "lifetime_ps": 72, "percent_of_heat": 1.5}, {"branch": 3, "at": "q = (0, 0, 1/5)", "equivalent_wavevectors": 2, "frequency_cm-1": 22, "speed_km_per_s": 3.9, "lifetime_ps": 57, "percent_of_heat": 1.4}, {"branch": 3, "at": "q = (0, 1/17, 1/5)", "equivalent_wavevectors": 6, "frequency_cm-1": 32, "speed_km_per_s": 4.0, "lifetime_ps": 22, "percent_of_heat": 1.4}, {"branch": 1, "at": "q = (0, 1/17, 1/5)", "equivalent_wavevectors": 6, "frequency_cm-1": 18, "speed_km_per_s": 2.3, "lifetime_ps": 64, "percent_of_heat": 1.4}], "heat_capacity_weighted_anharmonic_linewidth_percent_of_frequency": 1.5, "cubic_forces_at_classical_thermal_displacements_percent_of_harmonic": 22, "four_phonon_percent_of_heat_carrying_phonons_scattering": 10, "tunnelling_percent_of_conductivity": 2}, "ground_state": {"method": "r²SCAN", "program": "dft", "energy_above_hull_meV_per_atom": 13, "magnetic_order": "none"}, "notes_on_the_results": {"notes": ["The conductivity would be 13% higher without four-phonon scattering, and 5% lower in the relaxation-time approximation.", "Our own correction for the longest sound waves, which phono3py's mesh samples poorly, gives 9% of the conductivity.", "By the fitted force constants, the lowest optical mode at Γ is 48 cm⁻¹, moving the atoms mostly perpendicular to c, with 31% of its kinetic energy on Zn (17% on Zn1 and 13% on Zn2), 24% on Te, 23% on Sr (16% on Sr2) and 17% on Se; and the lowest mode of the waves that double the cell, at A, is 29 cm⁻¹, moving the atoms mostly perpendicular to c, with 43% of its kinetic energy on Te, 27% on Sr (26% on Sr1) and 24% on Zn (23% on Zn2). Under 40 cm⁻¹ the fit can be off by tens of cm⁻¹, and can hide a weak instability. A mode can be low because its atoms are heavy, so these shares needn't show which atom is held most loosely.", "A separate calculation of its harmonic spectrum, by frozen waves, found no imaginary mode at its own wavevectors."]}, "run_times": {"this_property": ["Drawing of randomly displaced supercells: 1 s on 4 vCPUs (AMD EPYC).", "r²SCAN single point, 90 runs: from 8 s (40 atoms, 8 k-points) to 23 s (40 atoms, 24 k-points) on 16 vCPUs, summing to 18 min.", "r²SCAN single point, 84 runs: from 14 s (24 atoms, 18 k-points) to 37 s (32 atoms, 12 k-points) on 4 vCPUs (AMD EPYC), summing to 35 min.", "r²SCAN DFPT permittivity and Born charges with their ground state (8 atoms, 144 k-points, further k-points of its own for the field's response): 23 s on 16 vCPUs (AMD EPYC).", "phono3py and FourPhonon, phonon Boltzmann transport with three-phonon scattering and randomly sampled four-phonon processes, after a fit of force constants to given forces (8 atoms, 1,445 three-phonon q-points): 5.2 min on 16 vCPUs (AMD EPYC).", "Together these used 8.5 vCPU-hours."]}}